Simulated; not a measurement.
{"formula": "Zr2SbAs", "space_group": "P6_3/mmc", "property": "electric field gradients and quadrupole couplings", "method": {"name": "r²SCAN", "program": "dft", "known_error": "In our tests on 74 crystals, 83 quadrupole couplings of various elements lay typically 10% from the measured ones, and within 25% four times in five, though small ones can be far off."}, "notes": ["The gradients are for atoms at rest. Vzz is the tensor's principal value of largest size. A coupling is the size of eQVzz/h, for the isotope's tabulated quadrupole moment Q (Stone, IAEA, INDC(NDS)-0833, 2021).", "Spin–orbit coupling is left out, which can move the gradients at and beside Sb. In our tests it moved some heavy elements' by next to nothing, and Bi's in Bi₂Se₃ by over half."], "caution": "Some of these results are doubtful; see the notes after them.", "values": {"sites": {"Zr": {"Vzz_1e21_V_per_m2": -2.4, "asymmetry": 0.0, "isotope": "91Zr", "quadrupole_coupling_size_MHz": 10.2, "highest_NQR_line_MHz": 3.07}, "Sb": {"Vzz_1e21_V_per_m2": -3.85, "asymmetry": 0.0, "isotope": "121Sb", "quadrupole_coupling_size_MHz": 50.5, "highest_NQR_line_MHz": 15.1}, "As": {"Vzz_1e21_V_per_m2": 1.7, "asymmetry": 0.0, "Vzz_axis": "along c", "isotope": "75As", "quadrupole_coupling_size_MHz": 12.8, "highest_NQR_line_MHz": 6.39}}}, "structure": {"cell": {"a": 3.935, "c": 13.368}, "sites": [["Zr", "4f", "1/3", "2/3", 0.6075], ["Sb", "2c", "1/3", "2/3", 0.25], ["As", "2a", 0, 0, 0]], "relaxed_in": "r²SCAN", "starting_structure": "a calculated one from the Alexandria database"}, "ground_state": {"method": "r²SCAN", "program": "dft", "energy_above_hull_meV_per_atom": 0, "magnetic_order": "none"}, "notes_on_the_results": {"notes": ["By Löwdin's projections, As's p orbital along the axis of Vzz holds 1.29 electrons, and the two across it 1.29 each on average. These counts move charge from anions to cations, so they compare only between sites with like neighbours, and to about 0.03 electron. In our tests an imbalance of under 0.2 electron followed the gradient poorly.", "At Zr and Sb, a coarser mesh of k-points may change the gradient by up to a quarter, or by 0.04 × 10²¹ V/m² where it is small."]}, "run_times": {"this_property": ["r²SCAN single point with electric field gradients (8 atoms, 2,646 k-points): 12 s on 16 vCPUs (AMD EPYC).", "r²SCAN single point with electric field gradients (8 atoms, 1,280 k-points): 19 s on 4 vCPUs (AMD EPYC).", "r²SCAN single point (8 atoms, 676 k-points): 19 s on 4 vCPUs (AMD EPYC).", "Together these used 5.7 vCPU-minutes."]}}